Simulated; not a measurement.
{"formula": "KZn(BH4)Cl2", "space_group": "P2_1/m", "property": "electronic permittivity and Born charges", "method": {"name": "HSE06 perturbation theory, with the ions held, on the structure from r²SCAN", "program": "dft", "known_error": "In our tests of HSE06 on 19 crystals without moments, the electronic permittivity was typically 2% from the measured one, and at worst 35% too low."}, "notes": ["The indices and the reflectance, at normal incidence, hold well below the gap and above the vibrations, and the polarisability is by Clausius and Mossotti's relation. A single permittivity is a mean over directions, and the single index and the reflectance follow from the mean electronic permittivity. The principal indices are listed lowest first, and the birefringence is their spread.", "Tensors have x along a and y in the plane of a and b, and a Born tensor is that of the atom at its site's listed position, with a row for each direction of the field. An element's sites are numbered in the structure's order.", "The remaining notes are on the crystal's structure and ground state.", "The gap in r²SCAN is typically 20 to 30% too narrow, by our tests."], "caution": "Some of these results are doubtful; see the notes after them.", "structure": {"cell": {"a": 6.414, "b": 6.007, "c": 8.331, "beta": 103.99}, "sites": [["K", "2e", 0.0031, 0.25, 0.2756], ["Zn", "2e", 0.4917, 0.25, 0.6681], ["B", "2e", 0.7196, 0.25, 0.9087], ["H", "2e", 0.6386, 0.25, 0.0247], ["H", "2e", 0.9125, 0.25, 0.9356], ["H", "4f", 0.3414, 0.5761, 0.1722], ["Cl", "2e", 0.1441, 0.25, 0.6645], ["Cl", "2e", 0.5571, 0.25, 0.4162]], "relaxed_in": "r²SCAN", "starting_structure": "a calculated one from the Materials Project"}, "values": {"electronic_permittivity": 2.43, "refractive_index": 1.56, "principal_refractive_indices": [1.542, 1.558, 1.576], "birefringence": 0.034, "reflectance_below_the_gap": 0.048, "electronic_polarisability_Å3_per_formula_unit": 12.0, "electronic_permittivity_tensor": [[2.44, 0, 0.02], [0, 2.38, 0], [0.02, 0, 2.47]], "born_charges_e": [{"site": "K", "mean": 1.21, "tensor": [[1.2, 0, 0.06], [0, 1.2, 0], [0.05, 0, 1.22]]}, {"site": "Zn", "mean": 1.79, "tensor": [[1.87, 0, -0.01], [0, 1.59, 0], [0.02, 0, 1.91]]}, {"site": "B", "mean": 0.19, "tensor": [[0.09, 0, 0.07], [0, 0.15, 0], [0.03, 0, 0.32]]}, {"site": "H1", "mean": -0.28, "tensor": [[-0.23, 0, 0.07], [0, -0.11, 0], [0.12, 0, -0.5]]}, {"site": "H2", "mean": -0.26, "tensor": [[-0.41, 0, -0.16], [0, -0.09, 0], [-0.17, 0, -0.28]]}, {"site": "H3", "mean": -0.27, "tensor": [[-0.11, 0.07, -0.12], [0.02, -0.3, 0.11], [-0.13, 0.23, -0.4]]}, {"site": "Cl1", "mean": -0.99, "tensor": [[-1.38, 0, -0.02], [0, -0.87, 0], [0.02, 0, -0.71]]}, {"site": "Cl2", "mean": -1.11, "tensor": [[-0.91, 0, 0.23], [0, -1.28, 0], [0.19, 0, -1.15]]}]}, "ground_state": {"method": "r²SCAN", "program": "dft", "energy_above_hull_meV_per_atom": 25, "magnetic_order": "none"}, "notes_on_the_results": {"notes": ["The structure's stability wasn't tested in HSE06. In r²SCAN a vibration at Γ is imaginary, at 69i cm⁻¹."]}, "run_times": {"this_property": ["HSE06 single point (18 atoms, 12 k-points): 13 s on 16 vCPUs (AMD EPYC).", "HSE06 DFPT permittivity and Born charges with their ground state (18 atoms, 12 k-points, further k-points of its own for the field's response): 42 s on 16 vCPUs (AMD EPYC).", "Together these used 15 vCPU-minutes."]}}